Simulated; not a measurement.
{"formula": "RbSmGeS4", "space_group": "P2_1/m", "property": "band gap", "method": {"name": "HSE06, without phonons or spin–orbit coupling", "program": "our DFT code", "known_error": "In our tests on six semiconductors with 4f electrons in the core, HSE06's gap was narrower than the measured one, mostly an edge of absorption, by 0.35 eV on average and by up to 0.6."}, "notes": ["HSE06's band edges were sought on its k-mesh, at points where the ground state's bands lie at or near their edges, and where its own levels pointed to a narrower gap. So a place that symmetry doesn't fix is usually taken from those bands, and is only rough.", "Real 4f levels can lie within the gap, and absorb light below it.", "Coordinates of k are in the reciprocal axes of the conventional cell.", "The remaining notes are on the crystal's structure and ground state.", "Sm is calculated as trivalent, with its 4f electrons held in the core, so their moment and levels are left out. Its PAW file is pslibrary's, regenerated with an added f projector that was set by agreement with VASP.", "Sm's empty 4f level may really lie below the conduction band, and narrow the gap."], "structure": {"cell": {"a": 6.5, "b": 6.651, "c": 8.927, "beta": 108.36}, "sites": [["Rb", "2e", 0.2379, 0.25, 0.4383], ["Sm", "2e", 0.2705, 0.25, 0.9484], ["Ge", "2e", 0.7171, 0.25, 0.8242], ["S", "2e", 0.9137, 0.25, 0.6663], ["S", "2e", 0.9228, 0.25, 0.0734], ["S", "4f", 0.4899, 0.5067, 0.7887]], "relaxed_in": "r²SCAN+rVV10", "starting_structure": "a calculated one from the Alexandria database"}, "values": {"band_gap_eV": 3.12, "gap_type": "indirect", "valence_top_at": "Γ", "conduction_bottom_at": "zone-boundary point k = (0.5, 0, 0)", "least_direct_gap_eV": 3.3, "least_direct_gap_at": "near k = (0.44, 0, −0.21)"}, "ground_state": {"method": "r²SCAN+rVV10", "program": "our DFT code", "energy_above_hull_meV_per_atom": 0, "band_gap_eV": 2.5, "magnetic_order_without_4f_moments": "none"}, "run_times": {"this_property": ["Our DFT code, HSE06 single point with band energies (14 atoms, 24 k-points, bands at 4 k-points): 2.0 min on 16 vCPUs (Intel Xeon)."]}}